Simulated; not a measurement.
{"formula": "PtCu5Al6", "space_group": "Immm", "property": "electric field gradients and quadrupole couplings", "method": {"name": "r²SCAN", "program": "dft", "known_error": "These runs use's own PAW data, which differ from the ground state's."}, "notes": ["The gradients are for atoms at rest. Vzz is the tensor's principal value of largest size. A coupling is the size of eQVzz/h, for the isotope's tabulated quadrupole moment Q (Stone, IAEA, INDC(NDS)-0833, 2021). A site's number counts its element's sites in the structure's order.", "Spin–orbit coupling is left out, which can move the gradients at and beside Pt. In our tests it moved some heavy elements' by next to nothing, and Bi's in Bi₂Se₃ by over half.", "We haven't compared a gradient at Pt with measurement, so the known error doesn't cover it."], "caution": "Some of these results are doubtful; see the notes after them.", "structure": {"cell": {"a": 4.255, "b": 5.862, "c": 12.665}, "sites": [["Pt", "2a", 0, 0, 0], ["Cu", "2d", 0.5, 0, 0.5], ["Cu", "4i", 0, 0, 0.3332], ["Cu", "4j", 0.5, 0, 0.1679], ["Al", "4h", 0, 0.243, 0.5], ["Al", "8l", 0, 0.2534, 0.1689]], "relaxed_in": "r²SCAN", "starting_structure": "a calculated one from the Alexandria database"}, "values": {"sites": {"Pt": {"Vzz_1e21_V_per_m2": 3.75, "asymmetry": 0.83, "Vzz_axis": "along c"}, "Cu1": {"Vzz_1e21_V_per_m2": -0.54, "asymmetry": 0.05, "isotope": "63Cu", "quadrupole_coupling_size_MHz": 2.86, "highest_NQR_line_MHz": 1.43}, "Cu2": {"Vzz_1e21_V_per_m2": 0.77, "asymmetry": 0.65, "isotope": "63Cu", "quadrupole_coupling_size_MHz": 4.11, "highest_NQR_line_MHz": 2.2}, "Cu3": {"Vzz_1e21_V_per_m2": -0.83, "asymmetry": 0.14, "isotope": "63Cu", "quadrupole_coupling_size_MHz": 4.43, "highest_NQR_line_MHz": 2.22}, "Al1": {"Vzz_1e21_V_per_m2": 0.56, "asymmetry": 0.41, "isotope": "27Al", "quadrupole_coupling_size_MHz": 1.97, "highest_NQR_line_MHz": 0.574}, "Al2": {"Vzz_1e21_V_per_m2": -0.67, "asymmetry": 0.69, "isotope": "27Al", "quadrupole_coupling_size_MHz": 2.39, "highest_NQR_line_MHz": 0.664}}}, "ground_state": {"method": "r²SCAN", "program": "dft", "energy_above_hull_meV_per_atom": 69, "magnetic_order": "none"}, "notes_on_the_results": {"notes": ["At Pt, a coarser mesh of k-points changes the gradient by 5%.", "By Löwdin's projections in the DFT code, Pt's d orbitals hold 9.09 electrons, and dxy + dx²−y² − (dxz + dyz)/2 − dz² is 0.00, with z along the axis of Vzz. These counts move charge from anions to cations, so they compare only between sites with like neighbours, and to about 0.03 electron. A positive imbalance makes Vzz more positive, but uneven p orbitals, which aren't counted, often outweigh it.", "The gradient at Pt is what is left of large parts that cancel.", "At Cu1, Cu2, Cu3, Al1 and Al2, a coarser mesh of k-points may change the gradient by up to a quarter, or by 0.04 × 10²¹ V/m² where it is small.", "Where the asymmetry is near 1, Vzz's sign and axis say little."]}, "run_times": {"this_property": ["r²SCAN single point with electric field gradients (12 atoms, 1,125 k-points): 77 s on 4 vCPUs (Intel Xeon).", "r²SCAN single point with electric field gradients on a coarser k-mesh as a check (12 atoms, 560 k-points): 17 s on 4 vCPUs (Intel Xeon).", "r²SCAN single point (12 atoms, 576 k-points): 39 s on 4 vCPUs (AMD EPYC).", "Together these used 8.9 vCPU-minutes."]}}